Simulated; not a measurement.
{"formula": "Ag2Nb(S2)(P2S6)", "space_group": "Pnma", "property": "relaxed structure and ground state", "method": {"name": "rev-vdW-DF2", "program": "VASP 6.6.1", "in_general": "The crystal is relaxed with density functional theory in VASP, a plane-wave PAW code, using rev-vdW-DF2, a nonlocal van der Waals functional, with spin. DFT starts from a learned potential's guess (PET-MAD or PET-OMat) where that lies near the starting structure, and from the starting structure too where the guess goes far. A few collinear magnetic orders are tried wherever a moment survives, and the relaxation keeps the starting symmetry unless such an order lowers it. All this is at 0 K, for perfectly ordered crystals, without zero-point energy, spin–orbit coupling or a Hubbard U. VASP gives the energies, forces and stresses, and our own optimiser moves the atoms and the cell, with the stress corrected for the finite cutoff."}, "structure": {"cell": {"a": 12.169, "b": 26.692, "c": 6.76}, "sites": [["Ag", "8d", 0.0794, 0.0538, -0.0009], ["Ag", "8d", 0.1582, 0.0405, 0.5513], ["Nb", "8d", 0.1388, 0.6961, 0.9821], ["P", "8d", 0.1127, 0.6071, 0.3227], ["P", "8d", 0.1655, 0.6076, 0.6434], ["S", "4c", 0.0304, 0.25, 0.0434], ["S", "4c", 0.1919, 0.25, 0.5124], ["S", "4c", 0.2901, 0.25, 0.7566], ["S", "4c", 0.4335, 0.25, 0.2104], ["S", "8d", 0.0108, 0.6657, 0.2683], ["S", "8d", 0.0252, 0.6233, 0.7962], ["S", "8d", 0.0384, 0.5376, 0.2928], ["S", "8d", 0.2487, 0.5403, 0.6915], ["S", "8d", 0.2335, 0.1666, 0.1935], ["S", "8d", 0.2516, 0.6228, 0.1643]], "relaxed_in": "rev-vdW-DF2", "starting_structure": "a measured one from the Crystallography Open Database", "before_relaxation": {"space_group": "Pnma", "cell": {"a": 12.219, "b": 26.372, "c": 6.752}, "sites": [["Ag", "8d", 0.0848, 0.0546, 0.0133], ["Ag", "8d", 0.1493, 0.0437, 0.5078], ["Nb", "8d", 0.1325, 0.6956, 0.9667], ["P", "8d", 0.1068, 0.6064, 0.3074], ["P", "8d", 0.1576, 0.6071, 0.6257], ["S", "4c", 0.0351, 0.25, 0.0604], ["S", "4c", 0.2002, 0.25, 0.4996], ["S", "4c", 0.2977, 0.25, 0.7404], ["S", "4c", 0.4388, 0.25, 0.1957], ["S", "8d", 0.005, 0.6645, 0.251], ["S", "8d", 0.0188, 0.6228, 0.7765], ["S", "8d", 0.0309, 0.5375, 0.2804], ["S", "8d", 0.2346, 0.5393, 0.6737], ["S", "8d", 0.2417, 0.1659, 0.1764], ["S", "8d", 0.2434, 0.6213, 0.1479]]}}, "values": {"volume_Å3_per_atom": 21.11, "density_g_per_cm3": 3.79, "formation_energy_eV_per_atom": -0.415, "band_gap_eV": 1.49, "least_direct_gap_eV": 1.55, "magnetic_order": "none"}, "measured": ["The calculation began from the structure of COD 1509676 (Wu and Bensch, Journal of Solid State Chemistry, 2008, doi:10.1016/j.jssc.2008.11.017)."], "notes_on_the_results": {"notes": ["Relaxed Ag₂Nb(S₂)(P₂S₆): space group Pnma, 104 atoms in the primitive cell, 21.11 Å³ per atom, 3.79 g/cm³", "Neighbours: Ag1 has 4 S (3 at 2.48 to 2.64 and 1 at 3.19 Å) and 1 Ag at 3.20 Å [AgS₄, with angles of 72 to 151°; 2 more S at 3.57 to 3.66 Å]. Ag2 has 5 S (4 at 2.57 to 2.68 and 1 at 3.09 Å) and 1 Ag at 3.20 Å. Nb has 8 S at 2.49 to 2.70 Å and 1 Nb at 2.88 Å. P1 and P2 have 3 S at 2.03 to 2.09 Å and 1 P at 2.26 Å. S1, S2, S3 and S4 have 1 S at 2.04 Å and 2 Nb at 2.49 to 2.52 Å. S5 and S9 have 1 P at 2.03 Å and 1 Nb at 2.61 to 2.62 Å (P–S–Nb 90 to 91°). S6 and S10 have 1 P at 2.04 Å, 1 Ag at 2.57 to 2.64 Å and 1 Nb at 2.69 to 2.70 Å. S7 has 1 P at 2.07 Å and 4 Ag (2 at 2.48 to 2.62 and 2 at 3.09 to 3.19 Å). S8 has 1 P at 2.09 Å and 3 Ag (1 at 2.49, 1 at 2.60 and 1 at 2.68 Å). The shortest Ag–P distance is 3.50 Å.", "DFT ends in this structure both from the starting structure and from a learned potential's guess.", "Formation energy: −0.415 eV per atom, from fcc Ag (space group Fm-3m), bcc Nb (space group Im-3m), black P (space group Cmce; measured enthalpies usually start from red P or else from white P, which lies higher) and orthorhombic S₈ (space group Fddd).", "Magnetism: no moments survive from a start with parallel spins.", "Band gap (rev-vdW-DF2): 1.49 eV, indirect, from Γ to a point near k = (0.12, 0, 0.21). At their nearest, the two edges' k-points lie 0.20 Å⁻¹ apart. The least direct gap is 1.55 eV, at a point near k = (0.08, 0, 0.11). Here k is in the reciprocal axes of the conventional cell."]}, "run_times": {"this_calculation": ["The learned potential PET-MAD, first guess at the structure, which DFT may not use (104 atoms): 31 s on 4 vCPUs (AMD EPYC).", "VASP, rev-vdW-DF2 single point, 3 runs (104 atoms): from 29 min (4 k-points, spin-polarised, light settings) to 58 min (12 k-points) on 32 vCPUs, summing to 2.1 h.", "The learned potential PET-OMat, finite-difference Hessian to precondition DFT's relaxation, 2 runs (104 atoms): 32 to 40 s each on 4 vCPUs (AMD EPYC).", "VASP, rev-vdW-DF2 relaxation, 2 runs (104 atoms, 4 k-points): 2.9 h (7 steps) and 3.1 h (8 steps) on 32 vCPUs (Intel Xeon).", "VASP, rev-vdW-DF2 single point with band energies (104 atoms, 6 k-points, bands at 62 k-points): 3.6 h on 32 vCPUs (AMD EPYC).", "Together these used 372 vCPU-hours."]}}